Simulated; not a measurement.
{"formula": "Sr4SbP2", "space_group": "I-42d", "property": "relaxed structure and formation energy", "method": {"name": "r²SCAN+rVV10", "program": "dft"}, "notes": ["A learned potential took the relaxation's first steps, and DFT finished it. No distortion of lower symmetry was looked for, except any that an order of spins or orbitals brings, so the crystal may be unstable against one.", "The values with spin–orbit coupling rest on a further run, with no atom moved. All the others leave it out.", "The hull is built from a list of measured and predicted phases of these elements, in the same method. Most of those were relaxed by a learned potential and then loosely by DFT, which in a few left the potential's cell as it was.", "The states at the Fermi level are averaged over about 0.1 eV.", "Our list of phases has no other structure of this formula, so none was compared."], "structure": {"cell": {"a": 9.514, "c": 9.401}, "sites": [["Sr", "16e", 0.0723, 0.1733, 0.3145], ["Sb", "4a", 0, 0, 0], ["P", "8d", 0.3761, 0.25, 0.125]], "relaxed_in": "r²SCAN+rVV10", "before_relaxation": {"source": "a calculated one from the Alexandria database", "space_group": "I-42d", "cell": {"a": 9.605, "c": 9.459}, "sites": [["Sr", "16e", 0.0702, 0.1744, 0.3162], ["Sb", "4a", 0, 0, 0], ["P", "8d", 0.3771, 0.25, 0.125]]}}, "values": {"formation_energy_eV_per_atom": -1.203, "energy_above_hull_meV_per_atom": 84, "cohesive_energy_eV_per_atom": 3.73, "band_gap_eV": 0.0, "states_at_fermi_level_per_eV_per_atom": 0.85, "unenhanced_sommerfeld_coefficient_mJ_per_K2_per_mol_of_atoms": 2.0, "density_g_per_cm3": 4.17, "volume_Å3_per_atom": 30.39, "magnetic_order": "none", "formation_energy_with_spin_orbit_eV_per_atom": -1.206, "band_gap_with_spin_orbit_eV": 0.0, "states_at_fermi_level_with_spin_orbit_per_eV_per_atom": 0.79, "dimensions_of_bonding": 3, "is_polar": false, "nearest_neighbours_Å": {"Sr–P": 3.05, "Sr–Sb": 3.24}, "neighbours": {"Sr": "4 P at 3.05 to 3.47 Å and 2 Sb at 3.24 and 3.45 Å [SrP₄, with angles of 81 to 159°]", "Sb": "8 Sr (4 at 3.24 and 4 at 3.45 Å)", "P": "8 Sr at 3.05 to 3.47 Å"}, "shortest_distances_of_other_pairs_Å": {"Sr–Sr": 3.57}, "lowest_mixture_of_other_formulas": [{"formula": "Sr5P4", "space_group": "Cmce", "share_of_atoms": 0.514, "formation_energy_eV_per_atom": -1.302, "structure_is_by_analogy": true}, {"formula": "Sr3SbP", "space_group": "Pnma", "share_of_atoms": 0.286, "formation_energy_eV_per_atom": -1.277, "structure_is_by_analogy": true}, {"formula": "Sr4Sb3", "space_group": "Pbam", "share_of_atoms": 0.2, "formation_energy_eV_per_atom": -1.261, "structure_is_from": "OQMD"}], "energy_above_that_mixture_meV_per_atom": 84}, "notes_on_the_results": {"notes": ["Through its 4 P, Sr shares a face with 1 Sr, edges with 5 Sr, and corners with 15 Sr (Sr–P–Sr 67 to 163°). That count leaves out Sb.", "The formation energy is relative to fcc Sr (ferromagnetic in r²SCAN+rVV10, unlike the real metal; the moments lower that metal by about 8 meV per Sr atom), rhombohedral Sb and black P (measured enthalpies usually start from red P or else from white P, which lies higher).", "No lower state came from starting with parallel or opposed spins."], "on_the_method": {"known_error": "On compounds with a large volume per atom in our tests, it missed measured formation enthalpies by 0.06 eV per atom and volumes by 1.7% on average. Its competing phases and elements may have used any of our builds. Put on one zero, their energies agreed within 0.13 meV per atom in nine of ten, but about one magnetic run in fifty ended in another state."}}, "run_times": {"relaxation_and_ground_state": ["The learned potential PET-MAD, first guess at the structure, which DFT may not use (14 atoms): 10 s on 4 vCPUs (AMD EPYC).", "r²SCAN+rVV10 single point, 5 runs (14 atoms): from 13 s (72 k-points, light settings) to 27 s (72 k-points, spin-polarised, light settings) on 4 vCPUs (AMD EPYC), summing to 98 s.", "r²SCAN+rVV10 single point, 3 runs: from 12 s (14 atoms, 72 k-points, spin-polarised, light settings) to 32 s (28 atoms, 64 k-points, spin-polarised, light settings) on 16 vCPUs (AMD EPYC), summing to 60 s.", "r²SCAN+rVV10 relaxation (14 atoms, 5×5×5 k-mesh, 4 steps): 14 s on 16 vCPUs (AMD EPYC).", "r²SCAN+rVV10 single point with band energies (14 atoms, 5×5×5 k-mesh, bands at 59 k-points): 14 s on 16 vCPUs (AMD EPYC).", "r²SCAN+rVV10 single point with density of states (14 atoms, 45 k-points, 360-point k-mesh for the density of states): 14 s on 16 vCPUs (AMD EPYC).", "r²SCAN+rVV10+SOC single point with density of states (14 atoms, 45 k-points, 360-point k-mesh for the density of states): 27 s on 16 vCPUs (AMD EPYC).", "Together these used 42 vCPU-minutes."]}}